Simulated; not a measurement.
{"formula": "AgP10", "space_group": "P-1", "property": "band gap under pressure", "method": {"name": "r²SCAN+rVV10, from cells of slightly less and more volume with the shape and atoms relaxed, at 0 K", "program": "dft", "known_error": "In our tests of r²SCAN on nine mostly stiff crystals without moments, the gap's dE/d ln V was on average 1.0 eV from the measured one and its dE/dP 7 meV per GPa, though a soft crystal's error per GPa can be many times that."}, "notes": ["Its molecules, chains or layers are only weakly bound to one another, so the modulus, and any slope per GPa, is rough.", "The remaining notes are on the crystal's structure and ground state.", "The gap in r²SCAN+rVV10 is typically 20 to 30% too narrow, by our tests."], "structure": {"cell": {"a": 7.45, "b": 11.7, "c": 12.007, "alpha": 67.09, "beta": 83.94, "gamma": 84.68}, "sites": [["Ag", "2i", 0.2275, 0.1263, 0.4631], ["Ag", "2i", 0.2226, 0.8252, 0.7658], ["P", "2i", 0.0644, 0.3094, 0.9142], ["P", "2i", 0.0625, 0.5402, 0.686], ["P", "2i", 0.0729, 0.8213, 0.4548], ["P", "2i", 0.0796, 0.0905, 0.1885], ["P", "2i", 0.1712, 0.8885, 0.2583], ["P", "2i", 0.1759, 0.6246, 0.497], ["P", "2i", 0.1811, 0.1189, -0.0008], ["P", "2i", 0.1919, 0.3515, 0.7296], ["P", "2i", 0.2227, 0.4265, 0.9752], ["P", "2i", 0.2304, 0.5996, 0.7952], ["P", "2i", 0.2482, 0.2005, 0.2389], ["P", "2i", 0.2459, 0.896, 0.5387], ["P", "2i", 0.4679, 0.9012, 0.2655], ["P", "2i", 0.4712, 0.6367, 0.5131], ["P", "2i", 0.4781, 0.1425, 0.006], ["P", "2i", 0.4974, 0.4269, 0.2912], ["P", "2i", 0.5021, 0.6556, 0.0583], ["P", "2i", 0.5042, 0.1617, 0.5359], ["P", "2i", 0.4915, 0.3743, 0.7497], ["P", "2i", 0.5055, 0.893, 0.8004]], "relaxed_in": "r²SCAN+rVV10", "starting_structure": "a guess, made by putting other elements into another crystal's structure, and relaxing or resizing it with learned potentials"}, "values": {"gap_slope_with_pressure_meV_per_GPa": -127, "gap_slope_with_log_volume_eV": 2.27, "least_direct_gap_slope_with_log_volume_eV": 2.17, "hydrostatic_bulk_modulus_GPa": 17.9}, "ground_state": {"method": "r²SCAN+rVV10", "program": "dft", "energy_above_hull_meV_per_atom": 4, "band_gap_eV": 1.17, "magnetic_order": "none"}, "notes_on_the_results": {"notes": ["With 2% less and more volume (steps of 0.02 in ln V), and the shape and atoms relaxed, the pressure changes by +0.40 and −0.32 GPa, which is a bulk modulus of 17.9 GPa. Each 1% of volume changes a by 0.23%, b by 0.50% and c by 0.58%, and the angles too.", "The r²SCAN+rVV10 gap changes by −47 meV when squeezed and by +44 meV when stretched, so dE/d ln V is 2.27 eV and dE/dP is −126.6 meV per GPa.", "The least direct gap changes by −45 meV when squeezed and by +42 meV when stretched, so its dE/d ln V is 2.17 eV and its dE/dP is −121.0 meV per GPa."]}, "run_times": {"this_property": ["r²SCAN+rVV10 relaxation in a fixed cell, 11 runs (44 atoms, 45 k-points): from 32 s (3 steps) to 78 s (5 steps) on 16 vCPUs (AMD EPYC), summing to 11 min.", "r²SCAN+rVV10 single point with band energies, 3 runs (44 atoms, 12 k-points, bands at 33 k-points): 22 to 30 s each on 16 vCPUs, summing to 77 s.", "Together these used 3.2 vCPU-hours."]}}